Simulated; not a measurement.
{"formula": "Y4Ir2InGe4", "space_group": "C2/m", "property": "electric field gradients and quadrupole couplings", "method": {"name": "r²SCAN", "program": "dft", "known_error": "These runs use's own PAW data, which differ from the ground state's."}, "notes": ["The gradients are for atoms at rest. Vzz is the tensor's principal value of largest size. A coupling is the size of eQVzz/h, for the isotope's tabulated quadrupole moment Q (Stone, IAEA, INDC(NDS)-0833, 2021). A site's number counts its element's sites in the structure's order.", "Spin–orbit coupling is left out, which can move the gradients at and beside Ir and In. In our tests it moved some heavy elements' by next to nothing, and Bi's in Bi₂Se₃ by over half."], "caution": "Some of these results are doubtful; see the notes after them.", "values": {"sites": {"Y1": {"Vzz_1e21_V_per_m2": -4.79, "asymmetry": 0.47}, "Y2": {"Vzz_1e21_V_per_m2": -5.22, "asymmetry": 0.87}, "Ir": {"Vzz_1e21_V_per_m2": 12.1, "asymmetry": 0.77, "Vzz_axis": "at 84° to its shortest bond (to Ge)", "isotope": "191Ir", "quadrupole_coupling_size_MHz": 239, "highest_NQR_line_MHz": 131}, "In": {"Vzz_1e21_V_per_m2": -7.44, "asymmetry": 0.43, "isotope": "115In", "quadrupole_coupling_size_MHz": 139, "highest_NQR_line_MHz": 22.8}, "Ge1": {"Vzz_1e21_V_per_m2": -9.17, "asymmetry": 0.7, "isotope": "73Ge", "quadrupole_coupling_size_MHz": 43.5, "highest_NQR_line_MHz": 6.95}, "Ge2": {"Vzz_1e21_V_per_m2": 9.12, "asymmetry": 0.19, "isotope": "73Ge", "quadrupole_coupling_size_MHz": 43.2, "highest_NQR_line_MHz": 7.18}}}, "structure": {"cell": {"a": 15.726, "b": 4.273, "c": 7.002, "beta": 106.84}, "sites": [["Y", "4i", 0.3454, 0, 0.0697], ["Y", "4i", 0.4131, 0, 0.6159], ["Ir", "4i", 0.2194, 0, 0.6288], ["In", "2a", 0, 0, 0], ["Ge", "4i", 0.0644, 0, 0.6589], ["Ge", "4i", 0.2006, 0, 0.2559]], "relaxed_in": "r²SCAN", "starting_structure": "a guess, made by putting other elements into another crystal's structure, and relaxing or resizing it with learned potentials"}, "ground_state": {"method": "r²SCAN", "program": "dft", "energy_above_hull_meV_per_atom": 17, "magnetic_order": "none"}, "notes_on_the_results": {"notes": ["By Löwdin's projections in the DFT code, Ir's d orbitals hold 8.08 electrons, and dxy + dx²−y² − (dxz + dyz)/2 − dz² is +0.06, with z along the axis of Vzz. These counts move charge from anions to cations, so they compare only between sites with like neighbours, and to about 0.03 electron. A positive imbalance makes Vzz more positive, but uneven p orbitals, which aren't counted, often outweigh it.", "The gradient at Ir is less sure than the known error says.", "At Y1, Y2, In, Ge1 and Ge2, a coarser mesh of k-points may change the gradient by up to a quarter, or by 0.04 × 10²¹ V/m² where it is small.", "Where the asymmetry is near 1, Vzz's sign and axis say little."]}, "run_times": {"this_property": ["r²SCAN single point with electric field gradients (11 atoms, 960 k-points): 81 s on 4 vCPUs (Intel Xeon).", "r²SCAN single point with electric field gradients on a coarser k-mesh as a check (11 atoms, 432 k-points): 35 s on 4 vCPUs (Intel Xeon).", "r²SCAN single point (11 atoms, 432 k-points): 24 s on 16 vCPUs (AMD EPYC).", "Together these used 14 vCPU-minutes."]}}